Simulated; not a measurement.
{"formula": "Al4C2SeS", "space_group": "I-4", "property": "point defect", "of": {"defect": "Si on Al's site"}, "method": {"name": "HSE06 supercell at one k-point, with the atoms held where r²SCAN left them after a search in PBEsol, and corrected for its size", "program": "VASP 6.6.1, with our DFT code for the band gap and the permittivities, and pydefect 0.10.1 for the correction", "known_error": "Twenty donors' levels were 0.13 eV from measured ones on average, but the eight deeper than 0.1 eV were 0.3 off and the worst 1.2."}, "notes": ["Charges from +1 to −1 were calculated, in a supercell of 64 atoms whose images lie 10.2 Å apart. There, at one mean-value k-point, away from Γ, VASP relaxed nine defect structures with PBEsol, and then, with r²SCAN, the best at each charge that the defect held. A relaxation stops, often at its first step in the second functional, once it is predicted to gain under 4 meV more in the first or 8 meV in the second, and that gain is counted. One that runs out of steps may have up to 50 meV left. The size correction (after Kumagai and Oba) uses a static permittivity of 9.1 to 10.9 by axis.", "Only the nearest neighbours are listed, so longer bonds may be left out.", "A shallow level's depth isn't the hybrid's own, since the model takes its mass and permittivity from the study in r²SCAN.", "The remaining notes are on the crystal's structure and ground state.", "The gap in r²SCAN is typically 20 to 30% too narrow, by our tests."], "values": {"host_band_gap_eV": 2.29, "stable_charges": [1, 0], "transition_levels": [{"charges": "+1/0", "above_valence_band_eV": 2.24, "below_conduction_band_eV": 0.04, "kind": "shallow donor"}]}, "structure": {"cell": {"a": 5.099, "c": 9.741}, "sites": [["Al", "8g", 0.1685, 0.2448, 0.1273], ["C", "2a", 0, 0, 0], ["C", "2c", 0, 0.5, 0.25], ["Se", "2b", 0, 0, 0.5], ["S", "2d", 0, 0.5, 0.75]], "relaxed_in": "r²SCAN", "starting_structure": "a calculated one from the Open Quantum Materials Database"}, "ground_state": {"method": "r²SCAN", "program": "our DFT code", "energy_above_hull_meV_per_atom": 8, "magnetic_order": "none"}, "notes_on_the_results": {"notes": ["VASP then ran HSE06 on two of the defect's structures and on the perfect cell, with the atoms held. Those are the states that were stable in r²SCAN or might become so, and the hybrid hasn't tested any other charge. The valence-band top is the perfect cell's highest level, moved by r²SCAN's step from its k-point to the true top, and the gap of 2.3 eV is HSE06's by our DFT code.", "As the Fermi level rises through the gap, the defect's charge goes from +1 to 0. (+1/0) is shallow: no deeper state of its electron was found, and a hydrogen-like model with a calculated band mass of 0.32 free-electron masses binds it by roughly 0.042 eV. No negative state was found to be stable in the gap.", "Counting from the valence-band top, the study from r²SCAN's energies, in the same gap, has (+1/0) shallow, about 0.042 eV from the conduction-band bottom by a hydrogen-like model.", "At a charge of +1, it has 2 C at 1.85 Å, 1 S at 2.31 Å and 1 Se at 2.39 Å, where Al had 2 C at 1.96 Å, 1 S at 2.42 Å and 1 Se at 2.47 Å."]}, "run_times": {"this_property": ["Our DFT code, r²SCAN single point (8 atoms, 75 k-points): 5 s on 4 vCPUs (AMD EPYC).", "Our DFT code, HSE06 single point with band energies (8 atoms, 75 k-points, bands at 2 k-points): 40 s on 16 vCPUs (AMD EPYC).", "Our DFT code, r²SCAN single point with band energies (8 atoms, 128 k-points, bands at 4 k-points): 7 s on 4 vCPUs (AMD EPYC).", "Our DFT code, r²SCAN DFPT Γ-point phonons, permittivity and Born charges with their ground state (8 atoms, 128 k-points, further k-points of its own for the field's response): 23 s on 16 vCPUs (AMD EPYC).", "pydefect, finite-size charge corrections, 10 runs: 2 to 3 s each on 4 vCPUs, summing to 22 s.", "Its runs, timed or not, include those on the perfect crystal, and the semilocal search for the defect's structures."]}}